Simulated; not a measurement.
{"material": "amorphous Ta₀.₆Ti₀.₄O₂.₃ on GaAs", "family": "amorphous insulators on silicon, germanium and other cubic channels", "design": {"channel": "GaAs", "host": "Ta", "guest": "Ti", "share": 0.4, "nitrogen": 0}, "what": "one periodic stack of amorphous Ta₀.₆Ti₀.₄O₂.₃ and GaAs(001), with two interfaces", "formula": "Ga48Ta24Ti16As40O104", "method": "A stack is periodic, with two abrupt interfaces on GaAs(001), and has no native oxide, interlayer, hydrogen or fixed charge. Both of the channel's faces end in Ga. The insulator has just enough extra anions to take the electrons of the faces' cut bonds. The insulator was melted and quenched between the faces by the learned potential PET-MAD, with every mass set to 25 u, under restraints that keep the channel whole, its back bonds free of anions, the anions apart and the film unpolarised. Then r²SCAN relaxed it for up to about eight steps at one k-point, with the channel's inner planes held, and lined up the two sides by the potentials at their atoms. The insulator's edges are medians over 6 cells of the glass alone, which PET-MAD quenched and r²SCAN relaxed. They are from PBE0 with 1/ε∞ of exact exchange, in one snapshot of PET-MAD's zero-point and 300 K vibrations. The channel's edges are HSE06's at r²SCAN's lattice, with the valence edge raised as spin–orbit coupling raises r²SCAN's. The code is our DFT code, but for the channel's lattice and spin–orbit shift and the glass's ε∞, which are VASP's.", "check_against_measurements": {"summary": "This method failed its check, against internal photoemission from one group on 12 channels and photoemission from seven groups on silicon. Between channels, a change in the insulator's conduction edge over the channel's valence edge was 0.68 eV off (root mean square), where 0.5 was allowed and predicting no change gives 0.70. A change of insulator was 0.69 eV off for electrons, against 0.64, and 0.87 for holes, against 0.92. Without silica, both were about twice as far off as predicting no change. Against internal photoemission, the conduction edges of insulators other than silica lay 0.5 eV too low on silicon, on average, and 0.5 eV too high on germanium. Barriers for holes were 0.7 eV too high on average, and Al₂O₃'s and HfO₂'s on silicon 0.9 to 2.3 eV too high. Nine of the alloy channels weren't compared, SiGe among them. The channel's gap, which the barrier for electrons subtracts, is unchecked, as are the density, the permittivity and the bonds.", "properties": {}}, "caveats": ["The potential feels no long-range field, and it sets where the ions near the interface end up, and so the interface's dipole. Melting eight pairs again in r²SCAN moved their mean barriers by up to 0.7 eV, and the standard errors leave that out.", "A stack has a gap if r²SCAN gives it over 0.3 eV at its one k-point. The others are averaged in, and the mean is unsound if they are the majority.", "By our own rule, a cell is partly crystallised if its cations' strongest Bragg peak is over half a perfect crystal's. Glassy ones have 0.15 to 0.4 of it, and some lie between.", "The hybrid's gaps of these glasses can miss those of real films by about 2 eV either way. Silica's is 9.9 eV against a measured 8.9 (Afanas'ev and Stesmans, 2000)."], "this_stack": {"electron_barrier_ev": 0.495, "hole_barrier_ev": 3.575, "r2scan_gap_at_one_k_point_ev": 1.127}, "mean_of_all_stacks": {"electron_barrier_ev": 0.857, "hole_barrier_ev": 3.214, "percent_with_a_gap": 100.0}, "partly_crystallised": false, "strongest_bragg_peak_of_the_cations": 0.251, "mean_atom_of_the_channel_faces": {"bonds_to_insulator_anions": 1.938, "bonds_to_insulator_cations": 0.062, "bonds_along_the_face": 0.0, "share_with_under_four_bonds": 0.062}, "largest_force_left_ev_angstrom": 0.193, "quench_ps": 13.8, "structure_from_learned_potential": {"lattice_angstrom": [[11.336, 0.0, 0.0], [0.0, 11.336, 0.0], [0.0, 0.0, 34.069]], "sites_fractional": [["Ga", 0.036, 0.0262, 0.421], ["Ga", 0.2321, 0.2374, 0.4203], ["Ga", 0.9618, 0.4698, 0.4034], ["Ga", 0.2566, 0.7712, 0.4103], ["Ga", 0.4672, 0.9629, 0.4153], ["Ga", 0.7611, 0.283, 0.4184], ["Ga", 0.5089, 0.5221, 0.4178], ["Ga", 0.7116, 0.7282, 0.4165], ["As", 0.129, 0.372, 0.3749], ["As", 0.3735, 0.1276, 0.3781], ["As", 0.1235, 0.8893, 0.3723], ["As", 0.3714, 0.626, 0.3738], ["As", 0.6202, 0.3817, 0.3752], ["As", 0.8755, 0.1274, 0.3808], ["As", 0.6178, 0.8722, 0.3733], ["As", 0.8681, 0.6353, 0.3741], ["Ga", 0.9965, 0.2444, 0.3342], ["Ga", 0.2536, 0.0062, 0.3325], ["Ga", 0.0006, 0.7547, 0.3332], ["Ga", 0.2521, 0.501, 0.3328], ["Ga", 0.5006, 0.2515, 0.3346], ["Ga", 0.7524, 0.0012, 0.3356], ["Ga", 0.4972, 0.7475, 0.3321], ["Ga", 0.7475, 0.5012, 0.3329], ["As", 0.125, 0.125, 0.2912], ["As", 0.375, 0.375, 0.2912], ["As", 0.125, 0.625, 0.2912], ["As", 0.375, 0.875, 0.2912], ["As", 0.625, 0.125, 0.2912], ["As", 0.875, 0.375, 0.2912], ["As", 0.625, 0.625, 0.2912], ["As", 0.875, 0.875, 0.2912], ["Ga", 0.0, 0.0, 0.2496], ["Ga", 0.25, 0.25, 0.2496], ["Ga", 0.0, 0.5, 0.2496], ["Ga", 0.25, 0.75, 0.2496], ["Ga", 0.5, 0.0, 0.2496], ["Ga", 0.75, 0.25, 0.2496], ["Ga", 0.5, 0.5, 0.2496], ["Ga", 0.75, 0.75, 0.2496], ["As", 0.125, 0.375, 0.208], ["As", 0.375, 0.125, 0.208], ["As", 0.125, 0.875, 0.208], ["As", 0.375, 0.625, 0.208], ["As", 0.625, 0.375, 0.208], ["As", 0.875, 0.125, 0.208], ["As", 0.625, 0.875, 0.208], ["As", 0.875, 0.625, 0.208], ["Ga", 0.0, 0.25, 0.1664], ["Ga", 0.25, 0.0, 0.1664], ["Ga", 0.0, 0.75, 0.1664], ["Ga", 0.25, 0.5, 0.1664], ["Ga", 0.5, 0.25, 0.1664], ["Ga", 0.75, 0.0, 0.1664], ["Ga", 0.5, 0.75, 0.1664], ["Ga", 0.75, 0.5, 0.1664], ["As", 0.125, 0.125, 0.1248], ["As", 0.375, 0.375, 0.1248], ["As", 0.125, 0.625, 0.1248], ["As", 0.375, 0.875, 0.1248], ["As", 0.625, 0.125, 0.1248], ["As", 0.875, 0.375, 0.1248], ["As", 0.625, 0.625, 0.1248], ["As", 0.875, 0.875, 0.1248], ["Ga", 0.99, 0.0111, 0.0822], ["Ga", 0.249, 0.2535, 0.0792], ["Ga", 0.0089, 0.4941, 0.0837], ["Ga", 0.254, 0.7491, 0.0826], ["Ga", 0.4942, 0.0039, 0.0834], ["Ga", 0.7495, 0.2499, 0.0804], ["Ga", 0.4995, 0.4975, 0.0827], ["Ga", 0.7519, 0.7523, 0.0839], ["As", 0.1245, 0.3851, 0.0326], ["As", 0.3799, 0.1312, 0.038], ["As", 0.1181, 0.8809, 0.0462], ["As", 0.3856, 0.6251, 0.0406], ["As", 0.6222, 0.3767, 0.0383], ["As", 0.8699, 0.1317, 0.0341], ["As", 0.6216, 0.8779, 0.0448], ["As", 0.8914, 0.6287, 0.0469], ["Ga", 0.9618, 0.2951, 0.9914], ["Ga", 0.253, 0.9881, 0.0056], ["Ga", 0.0304, 0.7358, 0.003], ["Ga", 0.2423, 0.5387, 0.9934], ["Ga", 0.5274, 0.2304, 0.9925], ["Ga", 0.7136, 0.0104, 0.9978], ["Ga", 0.5445, 0.7275, 0.0006], ["Ga", 0.7595, 0.5152, 0.0074], ["O", 0.5536, 0.2274, 0.6792], ["Ti", 0.2817, 0.1777, 0.5802], ["Ti", 0.4962, 0.5059, 0.5876], ["Ta", 0.9626, 0.2292, 0.8003], ["O", 0.4183, 0.6777, 0.6735], ["O", 0.7913, 0.2128, 0.8111], ["O", 0.9319, 0.7384, 0.9595], ["O", 0.1577, 0.2269, 0.6117], ["Ta", 0.1004, 0.2888, 0.6684], ["Ta", 0.5365, 0.0594, 0.5749], ["O", 0.7829, 0.8085, 0.4556], ["O", 0.0895, 0.8646, 0.5799], ["O", 0.6677, 0.2396, 0.4603], ["O", 0.0123, 0.7052, 0.5239], ["O", 0.319, 0.8646, 0.9804], ["Ta", 0.8444, 0.1895, 0.6942], ["O", 0.9528, 0.1926, 0.6455], ["O", 0.4267, 0.1715, 0.6001], ["O", 0.3189, 0.5675, 0.9462], ["O", 0.5862, 0.9583, 0.7166], ["O", 0.8467, 0.8792, 0.6072], ["O", 0.9729, 0.0271, 0.9057], ["O", 0.979, 0.3225, 0.7064], ["O", 0.0385, 0.8077, 0.7674], ["O", 0.9288, 0.096, 0.5735], ["O", 0.1552, 0.6991, 0.4471], ["Ta", 0.991, 0.2401, 0.5868], ["O", 0.9499, 0.6068, 0.7496], ["O", 0.0087, 0.2839, 0.8485], ["Ta", 0.3278, 0.9637, 0.8645], ["O", 0.2863, 0.4261, 0.7792], ["O", 0.4897, 0.4097, 0.7296], ["Ta", 0.7229, 0.2457, 0.8638], ["O", 0.1167, 0.1876, 0.7803], ["Ti", 0.0084, 0.5558, 0.639], ["O", 0.9431, 0.0567, 0.8215], ["Ta", 0.4096, 0.2426, 0.8973], ["O", 0.5609, 0.2503, 0.8647], ["O", 0.2874, 0.2844, 0.5406], ["O", 0.1498, 0.1331, 0.6847], ["O", 0.1352, 0.4936, 0.8386], ["O", 0.6764, 0.9723, 0.7842], ["O", 0.5627, 0.6458, 0.6055], ["O", 0.8792, 0.3793, 0.4351], ["O", 0.8139, 0.8251, 0.8918], ["O", 0.7496, 0.0749, 0.8725], ["Ta", 0.2566, 0.8902, 0.5726], ["Ti", 0.3002, 0.6411, 0.6393], ["O", 0.7402, 0.4759, 0.7301], ["O", 0.2436, 0.9998, 0.6199], ["O", 0.1628, 0.679, 0.979], ["Ti", 0.8968, 0.4714, 0.7296], ["O", 0.1303, 0.1356, 0.4497], ["O", 0.0075, 0.928, 0.4619], ["O", 0.2443, 0.226, 0.9093], ["O", 0.0448, 0.3987, 0.6268], ["Ta", 0.1895, 0.8288, 0.7508], ["O", 0.2201, 0.5357, 0.5086], ["Ta", 0.8328, 0.9935, 0.779], ["O", 0.8032, 0.4058, 0.8572], ["O", 0.4892, 0.7403, 0.9498], ["O", 0.2495, 0.8067, 0.5227], ["O", 0.6011, 0.3835, 0.5918], ["Ti", 0.2903, 0.4711, 0.8303], ["Ti", 0.3376, 0.3633, 0.7347], ["O", 0.057, 0.2563, 0.5343], ["O", 0.3532, 0.2118, 0.7467], ["Ti", 0.866, 0.9084, 0.4829], ["Ta", 0.7829, 0.7445, 0.9412], ["Ta", 0.2425, 0.9988, 0.6757], ["Ta", 0.9708, 0.4624, 0.8452], ["O", 0.798, 0.0543, 0.4834], ["O", 0.3754, 0.6099, 0.8303], ["O", 0.9141, 0.5348, 0.6793], ["Ta", 0.8927, 0.7192, 0.7859], ["O", 0.7588, 0.5825, 0.9177], ["O", 0.3977, 0.0358, 0.681], ["O", 0.7582, 0.3179, 0.6594], ["O", 0.0134, 0.2419, 0.9435], ["O", 0.5377, 0.1685, 0.5302], ["O", 0.2639, 0.2947, 0.4709], ["Ta", 0.6536, 0.8225, 0.7432], ["O", 0.66, 0.9845, 0.5428], ["O", 0.4178, 0.4647, 0.4585], ["O", 0.4457, 0.4877, 0.5383], ["O", 0.6219, 0.1173, 0.9745], ["O", 0.5449, 0.019, 0.4589], ["O", 0.7567, 0.2885, 0.9157], ["Ta", 0.3248, 0.7389, 0.9449], ["Ta", 0.5694, 0.0616, 0.675], ["Ta", 0.3899, 0.7527, 0.8038], ["O", 0.3608, 0.3666, 0.8621], ["O", 0.6193, 0.6178, 0.4368], ["O", 0.2874, 0.7007, 0.7554], ["Ti", 0.7211, 0.2961, 0.6069], ["O", 0.4167, 0.0697, 0.8943], ["O", 0.6576, 0.7404, 0.6951], ["Ti", 0.8026, 0.9911, 0.5752], ["O", 0.2185, 0.071, 0.5414], ["O", 0.2973, 0.816, 0.897], ["O", 0.4513, 0.8575, 0.8403], ["O", 0.8573, 0.3348, 0.5804], ["Ti", 0.5704, 0.6519, 0.6596], ["O", 0.3311, 0.0756, 0.8203], ["O", 0.1903, 0.8467, 0.6918], ["O", 0.1503, 0.6144, 0.6547], ["O", 0.357, 0.8677, 0.4351], ["O", 0.9218, 0.6177, 0.8281], ["O", 0.2527, 0.8571, 0.8054], ["O", 0.4138, 0.9544, 0.5621], ["O", 0.7331, 0.2557, 0.7283], ["O", 0.4626, 0.2887, 0.9454], ["O", 0.904, 0.1133, 0.7437], ["O", 0.9478, 0.6472, 0.6004], ["Ti", 0.1756, 0.1929, 0.5054], ["O", 0.9762, 0.4801, 0.8994], ["Ti", 0.3428, 0.4279, 0.5015], ["O", 0.5979, 0.4969, 0.6652], ["Ta", 0.6301, 0.3732, 0.7024], ["O", 0.8681, 0.8642, 0.8191], ["O", 0.3566, 0.5105, 0.6155], ["O", 0.2998, 0.7611, 0.6023], ["Ta", 0.1574, 0.6868, 0.5008], ["O", 0.6891, 0.6536, 0.985], ["O", 0.241, 0.9934, 0.7417], ["O", 0.1648, 0.0552, 0.9657], ["O", 0.9434, 0.3908, 0.7836], ["O", 0.5108, 0.7703, 0.7663], ["Ta", 0.8706, 0.9671, 0.8696], ["Ta", 0.1135, 0.1263, 0.9218], ["O", 0.7342, 0.887, 0.9627], ["Ti", 0.9544, 0.7868, 0.5739], ["O", 0.8326, 0.8689, 0.7421], ["Ta", 0.639, 0.1067, 0.4901], ["O", 0.8692, 0.8846, 0.5371], ["O", 0.7468, 0.0732, 0.6748], ["O", 0.18, 0.02, 0.8793], ["O", 0.567, 0.9841, 0.6263], ["Ti", 0.8274, 0.4411, 0.9175], ["O", 0.6994, 0.1411, 0.5942], ["O", 0.2275, 0.3678, 0.6921], ["Ti", 0.2595, 0.1184, 0.7763], ["O", 0.8573, 0.4212, 0.9738], ["O", 0.7315, 0.7022, 0.7767]]}, "structure_after_r2scan": {"lattice_angstrom": [[11.336, 0.0, 0.0], [0.0, 11.336, 0.0], [0.0, 0.0, 34.069]], "sites_fractional": [["Ga", 0.0376, 0.0203, 0.4209], ["Ga", 0.2357, 0.2256, 0.4214], ["Ga", 0.9699, 0.4716, 0.4041], ["Ga", 0.2608, 0.7683, 0.4104], ["Ga", 0.4665, 0.9594, 0.4138], ["Ga", 0.7698, 0.2882, 0.4159], ["Ga", 0.5145, 0.5212, 0.4135], ["Ga", 0.7133, 0.7214, 0.4156], ["As", 0.1342, 0.3685, 0.3766], ["As", 0.3744, 0.1238, 0.3772], ["As", 0.1243, 0.8846, 0.3726], ["As", 0.3732, 0.6261, 0.3726], ["As", 0.6239, 0.3788, 0.3733], ["As", 0.8781, 0.125, 0.3814], ["As", 0.6203, 0.8698, 0.3737], ["As", 0.8709, 0.6324, 0.3739], ["Ga", 0.9984, 0.2451, 0.3345], ["Ga", 0.2524, 0.0042, 0.3322], ["Ga", 0.0005, 0.7535, 0.3326], ["Ga", 0.2515, 0.4995, 0.3327], ["Ga", 0.4997, 0.2494, 0.3336], ["Ga", 0.7521, 0.0005, 0.3353], ["Ga", 0.4987, 0.7487, 0.3314], ["Ga", 0.7495, 0.5013, 0.3319], ["As", 0.125, 0.125, 0.2912], ["As", 0.375, 0.375, 0.2912], ["As", 0.125, 0.625, 0.2912], ["As", 0.375, 0.875, 0.2912], ["As", 0.625, 0.125, 0.2912], ["As", 0.875, 0.375, 0.2912], ["As", 0.625, 0.625, 0.2912], ["As", 0.875, 0.875, 0.2912], ["Ga", 0.0, 0.0, 0.2496], ["Ga", 0.25, 0.25, 0.2496], ["Ga", 0.0, 0.5, 0.2496], ["Ga", 0.25, 0.75, 0.2496], ["Ga", 0.5, 0.0, 0.2496], ["Ga", 0.75, 0.25, 0.2496], ["Ga", 0.5, 0.5, 0.2496], ["Ga", 0.75, 0.75, 0.2496], ["As", 0.125, 0.375, 0.208], ["As", 0.375, 0.125, 0.208], ["As", 0.125, 0.875, 0.208], ["As", 0.375, 0.625, 0.208], ["As", 0.625, 0.375, 0.208], ["As", 0.875, 0.125, 0.208], ["As", 0.625, 0.875, 0.208], ["As", 0.875, 0.625, 0.208], ["Ga", 0.0, 0.25, 0.1664], ["Ga", 0.25, 0.0, 0.1664], ["Ga", 0.0, 0.75, 0.1664], ["Ga", 0.25, 0.5, 0.1664], ["Ga", 0.5, 0.25, 0.1664], ["Ga", 0.75, 0.0, 0.1664], ["Ga", 0.5, 0.75, 0.1664], ["Ga", 0.75, 0.5, 0.1664], ["As", 0.125, 0.125, 0.1248], ["As", 0.375, 0.375, 0.1248], ["As", 0.125, 0.625, 0.1248], ["As", 0.375, 0.875, 0.1248], ["As", 0.625, 0.125, 0.1248], ["As", 0.875, 0.375, 0.1248], ["As", 0.625, 0.625, 0.1248], ["As", 0.875, 0.875, 0.1248], ["Ga", 0.9915, 0.0088, 0.083], ["Ga", 0.249, 0.2519, 0.0796], ["Ga", 0.0105, 0.4915, 0.0838], ["Ga", 0.2529, 0.7491, 0.083], ["Ga", 0.4933, 0.0038, 0.0837], ["Ga", 0.7491, 0.2489, 0.0809], ["Ga", 0.5003, 0.4958, 0.0833], ["Ga", 0.7522, 0.7515, 0.0848], ["As", 0.1253, 0.3787, 0.0329], ["As", 0.3756, 0.1262, 0.0377], ["As", 0.1148, 0.8764, 0.046], ["As", 0.383, 0.6228, 0.0418], ["As", 0.6182, 0.3713, 0.0387], ["As", 0.8697, 0.1257, 0.0358], ["As", 0.6194, 0.8738, 0.0462], ["As", 0.8914, 0.6279, 0.048], ["Ga", 0.9644, 0.2801, 0.9934], ["Ga", 0.2502, 0.9803, 0.0053], ["Ga", 0.0283, 0.7297, 0.0028], ["Ga", 0.2414, 0.5318, 0.995], ["Ga", 0.5245, 0.2212, 0.9933], ["Ga", 0.7148, 0.0058, 0.0007], ["Ga", 0.5417, 0.7228, 0.0026], ["Ga", 0.7592, 0.509, 0.011], ["O", 0.5715, 0.1887, 0.688], ["Ti", 0.3058, 0.1241, 0.5831], ["Ti", 0.5141, 0.467, 0.5813], ["Ta", 0.9671, 0.2106, 0.8074], ["O", 0.4283, 0.6228, 0.6716], ["O", 0.8012, 0.2182, 0.8198], ["O", 0.9281, 0.7295, 0.9593], ["O", 0.1758, 0.1904, 0.6115], ["Ta", 0.1238, 0.2618, 0.6673], ["Ta", 0.5559, 0.0311, 0.5785], ["O", 0.7815, 0.7991, 0.4566], ["O", 0.1035, 0.8202, 0.5839], ["O", 0.6772, 0.2505, 0.4594], ["O", 0.0276, 0.672, 0.5244], ["O", 0.3216, 0.8553, 0.9824], ["Ta", 0.867, 0.1489, 0.692], ["O", 0.9726, 0.1574, 0.6451], ["O", 0.4462, 0.1493, 0.605], ["O", 0.3209, 0.5595, 0.9482], ["O", 0.6004, 0.9081, 0.7172], ["O", 0.8666, 0.8426, 0.6085], ["O", 0.9716, 0.0001, 0.9016], ["O", 0.9998, 0.2903, 0.7042], ["O", 0.042, 0.8062, 0.7718], ["O", 0.9435, 0.062, 0.5735], ["O", 0.164, 0.6841, 0.4467], ["Ta", 0.0104, 0.2033, 0.586], ["O", 0.9777, 0.5729, 0.756], ["O", 0.0221, 0.2669, 0.8549], ["Ta", 0.3247, 0.9429, 0.8639], ["O", 0.299, 0.4142, 0.7772], ["O", 0.5168, 0.3775, 0.7339], ["Ta", 0.7229, 0.2306, 0.8706], ["O", 0.1197, 0.1545, 0.7876], ["Ti", 0.0312, 0.5258, 0.6365], ["O", 0.9328, 0.0335, 0.8176], ["Ta", 0.4055, 0.2202, 0.8975], ["O", 0.5621, 0.2336, 0.8671], ["O", 0.3087, 0.2237, 0.5417], ["O", 0.1696, 0.1079, 0.6866], ["O", 0.1513, 0.4743, 0.8435], ["O", 0.7298, 0.9365, 0.7757], ["O", 0.5757, 0.6019, 0.6054], ["O", 0.8843, 0.3824, 0.4353], ["O", 0.7933, 0.8131, 0.8928], ["O", 0.7501, 0.0626, 0.8754], ["Ta", 0.2611, 0.8634, 0.571], ["Ti", 0.327, 0.6064, 0.6303], ["O", 0.7717, 0.4427, 0.7289], ["O", 0.2529, 0.965, 0.6228], ["O", 0.1622, 0.6712, 0.9802], ["Ti", 0.9286, 0.4395, 0.7308], ["O", 0.1385, 0.1203, 0.4508], ["O", 0.0009, 0.9234, 0.4619], ["O", 0.239, 0.2094, 0.9096], ["O", 0.0627, 0.3673, 0.6256], ["Ta", 0.1987, 0.8123, 0.7557], ["O", 0.2375, 0.5111, 0.5079], ["Ta", 0.8884, 0.9356, 0.7714], ["O", 0.8261, 0.3887, 0.8664], ["O", 0.4927, 0.7335, 0.9509], ["O", 0.2633, 0.7786, 0.5224], ["O", 0.6173, 0.348, 0.5917], ["Ti", 0.3023, 0.4534, 0.8296], ["Ti", 0.3578, 0.3463, 0.7344], ["O", 0.0744, 0.2302, 0.5344], ["O", 0.3572, 0.1966, 0.7476], ["Ti", 0.8654, 0.8941, 0.4846], ["Ta", 0.776, 0.7375, 0.9442], ["Ta", 0.2538, 0.9689, 0.6783], ["Ta", 0.991, 0.444, 0.8593], ["O", 0.7893, 0.0382, 0.4922], ["O", 0.3913, 0.5899, 0.8339], ["O", 0.9597, 0.5122, 0.6817], ["Ta", 0.9009, 0.677, 0.7908], ["O", 0.7582, 0.5682, 0.9222], ["O", 0.4086, 0.0023, 0.6862], ["O", 0.7723, 0.2799, 0.6601], ["O", 0.0054, 0.2209, 0.9442], ["O", 0.5694, 0.1392, 0.5337], ["O", 0.2827, 0.2686, 0.4726], ["Ta", 0.6757, 0.7779, 0.7439], ["O", 0.6626, 0.9192, 0.558], ["O", 0.4181, 0.453, 0.4517], ["O", 0.4742, 0.4468, 0.5311], ["O", 0.6224, 0.1098, 0.9766], ["O", 0.5468, 0.0263, 0.4558], ["O", 0.7404, 0.2862, 0.9222], ["Ta", 0.3276, 0.7297, 0.9468], ["Ta", 0.5816, 0.0239, 0.6796], ["Ta", 0.4073, 0.7331, 0.8078], ["O", 0.3616, 0.3405, 0.8593], ["O", 0.6179, 0.6154, 0.4371], ["O", 0.2995, 0.6862, 0.7611], ["Ti", 0.7394, 0.2631, 0.6074], ["O", 0.4127, 0.0505, 0.8952], ["O", 0.6647, 0.6893, 0.6975], ["Ti", 0.8156, 0.9512, 0.5768], ["O", 0.2058, 0.0261, 0.5427], ["O", 0.2953, 0.8038, 0.8986], ["O", 0.4619, 0.8393, 0.8446], ["O", 0.8751, 0.2993, 0.5817], ["Ti", 0.5826, 0.6027, 0.6595], ["O", 0.3454, 0.0624, 0.8209], ["O", 0.196, 0.8218, 0.6976], ["O", 0.1757, 0.5916, 0.6443], ["O", 0.3585, 0.866, 0.4362], ["O", 0.9353, 0.586, 0.8354], ["O", 0.2655, 0.8414, 0.811], ["O", 0.4061, 0.9627, 0.5647], ["O", 0.7681, 0.2194, 0.7301], ["O", 0.4562, 0.2702, 0.9453], ["O", 0.9369, 0.0517, 0.7337], ["O", 0.9498, 0.6095, 0.6], ["Ti", 0.1917, 0.1571, 0.5079], ["O", 0.9905, 0.4717, 0.9114], ["Ti", 0.3583, 0.4055, 0.495], ["O", 0.6157, 0.4512, 0.6671], ["Ta", 0.6557, 0.334, 0.7062], ["O", 0.8863, 0.8261, 0.8221], ["O", 0.37, 0.4718, 0.6054], ["O", 0.3326, 0.7393, 0.5988], ["Ta", 0.1707, 0.6597, 0.4995], ["O", 0.6872, 0.6479, 0.9879], ["O", 0.2529, 0.9712, 0.7461], ["O", 0.1599, 0.0359, 0.9632], ["O", 0.9633, 0.3506, 0.7791], ["O", 0.5336, 0.7438, 0.7724], ["Ta", 0.8616, 0.9433, 0.8677], ["Ta", 0.1069, 0.1096, 0.9201], ["O", 0.7395, 0.8811, 0.9661], ["Ti", 0.9665, 0.7474, 0.5734], ["O", 0.8525, 0.7922, 0.7403], ["Ta", 0.6449, 0.1142, 0.4854], ["O", 0.883, 0.8506, 0.5375], ["O", 0.7576, 0.0383, 0.6754], ["O", 0.1799, 0.0085, 0.8764], ["O", 0.5695, 0.9551, 0.6305], ["Ti", 0.8268, 0.4301, 0.9244], ["O", 0.7151, 0.1072, 0.5964], ["O", 0.2485, 0.3448, 0.6907], ["Ti", 0.2667, 0.1026, 0.7786], ["O", 0.8598, 0.409, 0.9791], ["O", 0.7419, 0.6561, 0.7831]]}, "definitions": "The barrier for holes is the channel's valence edge less the insulator's, and that for electrons is the insulator's conduction edge less the channel's. By our own rule, the glass's valence edge passes over one filled level for every 20 anions, which in oxides usually puts it 0.2 to 0.7 eV under the highest, and with nitrogen can put it further. Its conduction edge passes over up to as many empty levels that are spread over fewer than ten atoms.", "run_times": ["r²SCAN and HSE06 on the channel's crystal in our DFT code (8 atoms): 46 s on 16 vCPUs (Intel Xeon).", "melt, quench and vibrations of the glass with PET-MAD, 6 runs (99 atoms): 1,526 to 2,087 s each on 4 vCPUs (AMD EPYC).", "r²SCAN relaxation of the glass in our DFT code, 6 runs (99 atoms): 142 to 1,364 s each on 16 vCPUs (AMD EPYC, Intel Xeon).", "levels of the glass in our DFT code, once with HSE06 and twice with dielectric-dependent PBE0, 6 runs (99 atoms): 264 to 452 s each on 16 vCPUs (AMD EPYC, Intel Xeon).", "melt and quench of the insulator on the channel with PET-MAD, 10 runs (232 atoms): 645 to 1,286 s each on 16 vCPUs (AMD EPYC, Intel Xeon).", "r²SCAN relaxation of the stack in our DFT code, 10 runs (232 atoms): 216 to 870 s each on 16 vCPUs (AMD EPYC, Intel Xeon)."]}